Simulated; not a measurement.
{"formula": "Sc2Co", "space_group": "C2/m", "property": "electric field gradients and quadrupole couplings", "method": {"name": "r²SCAN", "program": "dft", "known_error": "In our tests on 74 crystals, none a known magnet or with a U, 83 quadrupole couplings lay typically 10% from the measured ones, but small ones can be far off, and in four salts with nearly degenerate d orbitals Fe's Mössbauer splittings were mostly 1.6 to 3 times too large."}, "notes": ["The gradients are for atoms at rest. Vzz is the tensor's principal value of largest size. A coupling is the size of eQVzz/h, for the isotope's tabulated quadrupole moment Q (Stone, IAEA, INDC(NDS)-0833, 2021). A site's number counts its element's sites in the structure's order.", "The gradients are those of the magnetic state, whose order, uneven filling of the orbitals or slight distortion can give a site a gradient or an asymmetry that the structure's symmetry forbids. Where it makes a site's atoms differ, the largest is given. An NQR line leaves out the hyperfine field of that order, which would split it.", "The remaining notes are on the crystal's structure and ground state.", "r²SCAN puts the magnetic metals Cr, Fe and Co too low in energy beside many of their compounds, so one that has been made can seem unstable, most of all where that element is among its competing phases.", "r²SCAN can give a metal moments that are too large, or that the real one lacks, and can choose the wrong order."], "caution": "Some of these results are doubtful; see the notes after them.", "values": {"sites": {"Sc1": {"Vzz_1e21_V_per_m2": 0.63, "asymmetry": 0.33, "Vzz_axis": "at 39° to its shortest bond (to Co)", "isotope": "45Sc", "quadrupole_coupling_size_MHz": 3.34, "highest_NQR_line_MHz": 0.707}, "Sc2": {"Vzz_1e21_V_per_m2": 1.7, "asymmetry": 0.49, "Vzz_axis": "at 33° to its shortest bond (to Co)", "isotope": "45Sc", "quadrupole_coupling_size_MHz": 9.05, "highest_NQR_line_MHz": 1.89}, "Co": {"Vzz_1e21_V_per_m2": -4.32, "asymmetry": 0.17, "isotope": "59Co", "quadrupole_coupling_size_MHz": 43.9, "highest_NQR_line_MHz": 9.38}}}, "structure": {"cell": {"a": 11.271, "b": 3.287, "c": 7.411, "beta": 122.74}, "sites": [["Sc", "4i", 0.0887, 0, 0.3937], ["Sc", "4i", 0.3365, 0, 0.929], ["Co", "4i", 0.3741, 0, 0.3061]], "relaxed_in": "r²SCAN", "starting_structure": "a calculated one from the Alexandria database"}, "ground_state": {"method": "r²SCAN", "program": "dft", "energy_above_hull_meV_per_atom": 46, "magnetic_order": "antiferromagnetic"}, "notes_on_the_results": {"notes": ["At Co, a coarser mesh of k-points may change the gradient by up to a quarter, or by 0.04 × 10²¹ V/m² where it is small."]}, "run_times": {"this_property": ["r²SCAN single point with electric field gradients, 2 runs (12 atoms, spin-polarised): 68 s (432 k-points) and 1.7 min (900 k-points) on 16 vCPUs (AMD EPYC)."]}}